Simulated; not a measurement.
{"formula": "SrPb2As2", "space_group": "R-3m", "property": "optical response and colour of a metal", "method": {"name": "r²SCAN+rVV10", "program": "dft", "known_error": "In our tests on 21 metals, its reflectance near 633 nm missed the measured one by 4 percentage points in the median, but by 19 to 28 in copper, TiN and AuAl₂, and in an earlier test by 38 in VN."}, "notes": ["The spectrum is that of independent particles, without local fields or spin–orbit coupling. The free electrons' damping isn't calculated, but taken as 0.1 eV. The transitions between bands are smeared by 0.1 eV, and their lifetimes, which would smooth peaks and dips, are left out.", "A reflectance is a flat surface's at normal incidence, and the colour is that of its mirror reflection in daylight. They and ε are means over polarisations. The film is free-standing and has that mean ε, and the sunlight is AM1.5G. The sphere is far smaller than the wavelength, and a value for a range is a mean over photon energy.", "Local fields would change ε most for light polarised perpendicular to its layers.", "The remaining notes are on the crystal's structure and ground state.", "The ground state's two gaps alone don't show whether spin–orbit coupling has inverted the bands."], "caution": "Some of these results are doubtful; see the notes after them.", "structure": {"cell": {"a": 4.295, "c": 28.141}, "sites": [["Sr", "3a", 0, 0, 0], ["Pb", "6c", 0, 0, 0.2143], ["As", "6c", 0, 0, 0.4016]], "relaxed_in": "r²SCAN+rVV10", "starting_structure": "a calculated one from the Alexandria database"}, "values": {"unscreened_plasma_energy_of_free_electrons_eV": null, "polarisation_of_plasmon_and_onset": "none, as they are those of the mean ε", "lowest_plasmon_eV": null, "interband_onset_eV": null, "reflectance_percent": {"450 nm": 48, "550 nm": 44, "633 nm": 43, "650 nm": 42}, "permittivity_at_633_nm": {"ε1": 20, "ε2": 9.3}, "interband_ε2": {"0.5 eV": 1.8, "0.75 eV": 1.9, "1 eV": 2.3, "1.25 eV": 3.3, "1.5 eV": 7.0, "2 eV": 9.9, "3 eV": 22, "5 eV": 5.6}, "colour_CIELAB": {"L*": 72, "a*": 0, "b*": -4, "C*": 4}, "sunlight_absorbed_by_an_opaque_piece_percent": 57, "daylight_through_a_10_nm_film_percent": 27, "width_of_hyperbolic_range_eV": 0.0, "absorption_of_a_small_sphere_in_water_um2_per_um3": {"400 to 700 nm": 5.4, "700 to 1350 nm": 1.4}, "mean_interband_ε2_from_800_to_2500_nm": 3.2}, "ground_state": {"method": "r²SCAN+rVV10", "program": "dft", "energy_above_hull_meV_per_atom": 0, "magnetic_order": "none"}, "notes_on_the_results": {"notes": ["In this method it is a semimetal, whose few free carriers depend on how the Fermi level is smeared. Their plasma energy comes out about 0.2 eV, which is too rough to count as a value, and the plasmon gets none either.", "Up to 8 eV, the mean ε₂ of the transitions between bands has a local peak of 26 at 3.2 eV. It is already over 1 at 0.3 eV, the lowest energy that is looked at, so no onset is given.", "At 633 nm, depending on the polarisation, it reflects 46% across c and 36% along c, a contrast of 9 points by the unrounded values.", "The absorption of a small sphere of it in water has no strong, clear peak between 0.5 and 5 eV, but rises to 53 μm² per μm³ by 5 eV. The sphere's plasmon needs ε₁ near −3.5 and a small ε₂.", "From 3.35 eV to 3.95 eV, ε₁ is negative for one polarisation and positive for another. But to count as hyperbolic it has to be larger in size than ε₂ in both, and no such range is 0.05 eV wide. Within that stretch it comes nearest at 3.68 eV, where ε is −4.7 + 22i across c and 5.2 + 24i along c.", "The remaining notes are on the crystal's structure and ground state.", "The ground state's bands, in r²SCAN+rVV10, touch or overlap only slightly, and that functional can close a real gap."]}, "run_times": {"this_property": ["r²SCAN+rVV10 single point with independent-particle optics (5 atoms, 400 k-points, 80 bands, k·p interpolation between the k-points): 26 s on 4 vCPUs (AMD EPYC)."]}}